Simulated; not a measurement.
{"formula": "YNi5Zn7", "space_group": "Imm2", "property": "relaxed structure and formation energy", "method": {"name": "r²SCAN", "program": "dft", "known_error": "On alloys and other crystals with few anions or none in our tests, it missed measured formation enthalpies by 0.05 eV per atom and volumes by 1.5% on average. Its competing phases and elements may have used any of our builds. Put on one zero, their energies agreed within 0.13 meV per atom in nine of ten, but about one magnetic run in fifty ended in another state."}, "notes": ["A learned potential took the relaxation's first steps, and DFT finished it. No distortion of lower symmetry was looked for, except any that an order of spins or orbitals brings, so the crystal may be unstable against one.", "The hull is built from a list of measured and predicted phases of these elements, in the same method. Most of those were relaxed by a learned potential and then loosely by DFT, which in a few left the potential's cell as it was.", "In our tests the cohesive energies of 22 transition metals missed by 0.4 eV per atom on average, and a compound carries its elements' errors in proportion.", "The states at the Fermi level are averaged over about 0.1 eV.", "A label such as Ni1 counts that element's sites, in the structure's order.", "The formation energy is relative to hcp Y (ferromagnetic in r²SCAN, unlike the real metal; the moments lower that metal by about 40 meV per Y atom), ferromagnetic fcc Ni and hcp Zn.", "Our list of phases has no other structure of this formula, so none was compared."], "values": {"formation_energy_eV_per_atom": -0.3, "energy_above_hull_meV_per_atom": 24, "cohesive_energy_eV_per_atom": 3.2, "band_gap_eV": 0.0, "states_at_fermi_level_per_eV_per_atom": 0.45, "unenhanced_sommerfeld_coefficient_mJ_per_K2_per_mol_of_atoms": 1.05, "density_g_per_cm3": 7.99, "volume_Å3_per_atom": 13.43, "magnetic_order": "none", "dimensions_of_bonding": 3, "is_polar": true, "nearest_neighbours_Å": {"Ni–Zn": 2.43, "Ni–Ni": 2.45, "Y–Zn": 2.81}, "neighbours": {"Y": "10 Zn at 2.81 to 3.20 Å and 10 Ni (2 at 3.03, 4 at 3.12 and 4 at 3.32 Å)", "Ni1": "4 Ni at 2.45 Å, 6 Zn (2 at 2.57, 2 at 2.60 and 2 at 2.69 Å) and 2 Y at 3.03 Å [distorted icosahedron]", "Ni2": "7 Zn at 2.43 to 2.62 Å, 3 Ni (1 at 2.45, 1 at 2.46 and 1 at 2.49 Å) and 2 Y at 3.12 and 3.32 Å [icosahedron]", "Zn1": "4 Ni at 2.55 Å, 9 Zn (5 at 2.62 to 2.76 and 4 at 3.15 Å) and 1 Y at 2.94 Å", "Zn2": "6 Ni (4 at 2.59 and 2 at 2.69 Å), 7 Zn (1 at 2.62, 2 at 2.71 and 4 at 3.02 Å) and 1 Y at 2.81 Å", "Zn3": "4 Ni at 2.45 Å, 6 Zn (4 at 2.64 and 2 at 2.69 Å) and 2 Y at 3.20 Å [distorted icosahedron]", "Zn4": "5 Ni (2 at 2.43, 2 at 2.47 and 1 at 2.60 Å), 5 Zn (1 at 2.64, 3 at 2.71 and 1 at 2.76 Å) and 2 Y at 3.07 Å [distorted icosahedron]", "Zn5": "5 Ni (2 at 2.51, 1 at 2.57 and 2 at 2.62 Å), 8 Zn at 2.57 to 3.15 Å and 1 Y at 2.94 Å"}, "lowest_mixture_of_other_formulas": [{"formula": "NiZn", "space_group": "P4/mmm", "share_of_atoms": 0.479, "formation_energy_eV_per_atom": -0.254, "structure_is_from": "the Materials Project"}, {"formula": "YNi2Zn3", "space_group": "P6/mmm", "share_of_atoms": 0.359, "formation_energy_eV_per_atom": -0.407, "structure_is_by_analogy": true}, {"formula": "Y2Ni3Zn14", "space_group": "R-3m", "share_of_atoms": 0.162, "formation_energy_eV_per_atom": -0.35, "structure_is_from": "our own calculations"}], "energy_above_that_mixture_meV_per_atom": 24}, "structure": {"cell": {"a": 4.949, "b": 8.431, "c": 8.367}, "sites": [["Y", "2a", 0, 0, 0], ["Ni", "2b", 0, 0.5, 0.2906], ["Ni", "8e", 0.2488, 0.2497, 0.7671], ["Zn", "2a", 0, 0, 0.3509], ["Zn", "2a", 0, 0, 0.6646], ["Zn", "2b", 0, 0.5, 0.7427], ["Zn", "4d", 0, 0.2846, 0.5137], ["Zn", "4d", 0, 0.3474, 0.0254]], "relaxed_in": "r²SCAN", "before_relaxation": {"source": "a calculated one from the Alexandria database", "space_group": "Imm2", "cell": {"a": 5.025, "b": 8.534, "c": 8.488}, "sites": [["Y", "2a", 0, 0, 0], ["Ni", "2b", 0, 0.5, 0.2936], ["Ni", "8e", 0.2484, 0.2493, 0.7691], ["Zn", "2a", 0, 0, 0.3512], ["Zn", "2a", 0, 0, 0.6658], ["Zn", "2b", 0, 0.5, 0.7443], ["Zn", "4d", 0, 0.2864, 0.5154], ["Zn", "4d", 0, 0.3463, 0.0275]]}}, "notes_on_the_results": {"notes": ["The relaxed crystal is itself among the listed phases, one from Alexandria.", "No lower state came from starting with parallel or opposed spins."]}, "run_times": {"relaxation_and_ground_state": ["The learned potential PET-OMat, first guess at the structure, which DFT may not use (13 atoms): 11 s on 4 vCPUs (AMD EPYC).", "r²SCAN single point, 7 runs (13 atoms): from 22 s to 97 s (both of those: 180 k-points, spin-polarised, light settings) on 4 vCPUs, summing to 4.5 min.", "r²SCAN single point, 4 runs (spin-polarised, light settings): from 15 s (13 atoms, 180 k-points) to 49 s (26 atoms, 90 k-points) on 16 vCPUs, summing to 1.7 min.", "r²SCAN relaxation (13 atoms, 256 k-points, 5 steps): 25 s on 16 vCPUs (AMD EPYC).", "r²SCAN single point with band energies (13 atoms, 256 k-points, bands at 228 k-points): 74 s on 4 vCPUs (Intel Xeon 6975P-C).", "Together these used 58 vCPU-minutes."]}}